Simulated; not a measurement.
{"formula": "Sc2Fe5SiB2", "space_group": "Pbam", "property": "magnetic ground state among collinear orders", "method": {"name": "r²SCAN", "program": "dft", "known_error": "On metals of V to Ni other than oxides and halides in our tests, it told rightly whether a magnet has a net moment or is an antiferromagnet in 82 of 96, made strong magnets' net moments 14% too large on average, and gave moments to 13 of 22 that have no magnetic order. Its competing phases and elements may have used any of our builds. Put on one zero, their energies agreed within 0.13 meV per atom in nine of ten, but about one magnetic run in fifty ended in another state."}, "notes": ["The moments are spins alone, and a site's is that within a sphere whose radius is about 0.4 of its atom's shortest bond.", "A label such as Fe1 counts that element's sites, in the structure's order.", "r²SCAN puts the magnetic metals Cr, Fe and Co too low in energy beside many of their compounds, so one that has been made can seem unstable, most of all where that element is among its competing phases.", "Plain r²SCAN's moments in the antiferromagnetic metals that we tested were about right where the measured ones are large, but 1 to 2 μB too high where those are about 2 μB or less. Plain r²SCAN also gives moments, small or large, to many metals that have no magnetic order."], "caution": "Some of these results are doubtful; see the notes after them.", "structure": {"cell": {"a": 8.479, "b": 8.927, "c": 3.007}, "sites": [["Sc", "4g", 0.1925, 0.1518, 0], ["Fe", "2b", 0, 0, 0.5], ["Fe", "4h", 0.0443, 0.7112, 0.5], ["Fe", "4h", 0.2132, 0.4117, 0.5], ["Si", "2c", 0, 0.5, 0], ["B", "4g", 0.1121, 0.8714, 0]], "relaxed_in": "r²SCAN", "starting_structure": "a calculated one from the Alexandria database"}, "values": {"magnetic_order": "antiferromagnetic", "kind_of_order_is_decided_in_this_method": false, "net_moment_μB_per_formula_unit": 0.0, "site_moments_μB": {"Sc": [0.1, -0.1], "Fe1": [0.91, -0.91], "Fe3": [1.84, -1.84], "Fe2": [1.85, -1.85], "Si": [0.05, -0.05]}, "list_of_orders": [{"order": "parallel spins", "energy_meV_per_magnetic_atom": 0}, {"order": "the ground state's order (spins opposed in half of the Fe–Fe pairs at 2.57 Å, 1/3 at 2.73 Å, none at 3.01 Å and all at 6.16 Å)", "energy_meV_per_magnetic_atom": 3.5}, {"order": "spins opposed in half of the Fe–Fe pairs at 2.57 Å, 1/3 at 2.73 Å, none at 3.01 Å and none at 6.16 Å", "energy_meV_per_magnetic_atom": 3.9}, {"order": "spins opposed in none of the Fe–Fe pairs at 2.57 Å, none at 2.73 Å, all at 3.01 Å and none at 6.16 Å", "energy_meV_per_magnetic_atom": 7.1}, {"order": "spins opposed in all of the Fe–Fe pairs at 2.57 Å, 2/3 at 2.73 Å, none at 3.01 Å and all at 6.16 Å", "energy_meV_per_magnetic_atom": 70}]}, "ground_state": {"method": "r²SCAN", "program": "dft", "energy_above_hull_meV_per_atom": 181}, "notes_on_the_results": {"notes": ["By their coarse meshes of k-points, the list's energies can be several meV off.", "The crystal's relaxation began in space group P4/mbm with 20 atoms in the primitive cell, and didn't keep that symmetry.", "The magnetic order is undecided, since the lowest states are too close to rank with confidence. One of them has a net moment of 0.4 μB per formula unit, and the values are for another. Spins are parallel out to 2.56 Å, and opposed in all of the Fe1–Fe2 pairs at 2.61 Å and in all of the Fe2–Fe3 pairs at 2.73 Å.", "This is the lowest state found from 30 collinear starts. The list's distances and energies, per Fe, are from rougher runs with fewer k-points, on one structure from earlier in the search, far from the final one. With the two compared states relaxed and with the full k-points, this state lies 31 meV per Fe below parallel spins. The list leaves out further states, from +7.4 up.", "This order ends lower than in the list, after a relaxation that strains the crystal by up to 2.6% and shifts atoms by up to 0.25 Å."]}}